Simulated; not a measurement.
{"formula": "Ca2Al(SO4)2ClF2·4H2O", "space_group": "I4/m", "property": "lattice thermal conductivity", "of": {"temperature_K": 300}, "method": {"name": "the phonons' Boltzmann equation with three-phonon, four-phonon and isotope scattering, and wave-like tunnelling between branches, on forces from r²SCAN", "program": "The DFT code, phono3py 4.13 and FourPhonon 1.3, with our own scripts for the force constants", "known_error": "In our tests near 300 K, some in PBEsol, crystals that were too anharmonic for this method or had imaginary modes came out at 0.3 to 4 times the measured value."}, "notes": ["An element's sites are numbered in the order in which the structure lists them.", "Wavevectors q are in the reciprocal axes of the conventional cell.", "The remaining notes are on the crystal's structure and ground state.", "The gap in r²SCAN is typically 20 to 30% too narrow, by our tests."], "caution": "Some of these results are doubtful; see the notes after them.", "values": {"conductivity_W_per_m_K": null}, "structure": {"cell": {"a": 6.842, "c": 13.266}, "sites": [["Ca", "4e", 0, 0, 0.2997], ["Al", "2a", 0, 0, 0], ["H", "16i", 0.1062, 0.3371, 0.0601], ["S", "4d", 0, 0.5, 0.25], ["Cl", "2b", 0, 0, 0.5], ["O", "8h", 0.0502, 0.2759, 0], ["O", "16i", 0.067, 0.6631, 0.3148], ["F", "4e", 0, 0, 0.1323]], "relaxed_in": "r²SCAN", "starting_structure": "a measured one from the Crystallography Open Database"}, "ground_state": {"method": "r²SCAN", "program": "dft", "energy_above_hull_meV_per_atom": 2, "magnetic_order": "none"}, "notes_on_the_results": {"notes": ["The conductivity isn't settled, since the calculation gives its phonons a mean width of 9.7% of their frequencies, which is too wide for the method, whose limit is 8%. That width may be the method's error, since the crystal has stiff bonds, with phonons up to 3559 cm⁻¹, and where such bonds swing, as in a molecular ion, this method can overstate four-phonon scattering. Without four-phonon scattering, whose calculated rates are unsure once they are so high, the mean width would be 3.7%. The fitted force constants give no imaginary phonon.", "The solution itself came to 1.71 W/(m K), as a mean over directions. That and the figures below may be far off, and count as no values. In our tests, crystals that were too anharmonic mostly came out at 0.4 to 0.9 times their measured conductivities, but CuI at 4 times. The force constants were fitted to the forces in 50 randomly displaced supercells, with Born charges found by perturbation theory with r²SCAN.", "By direction, the solution came to 1.67 W/(m K) in the plane of a and b, and 1.78 along c.", "The heat capacity is 2.18 MJ/(m³ K). In displacements as large as classical thermal motion's, the cubic forces are 15% of the harmonic ones. The strongest bonds set that figure, which says little of a loosely held atom. Over all the modes, most of which carry little heat, the phonons' widths are on average 9.7% of their frequencies, and would be 3.7% without four-phonon scattering. Four-phonon collisions make 34% of the scattering of those that carry the heat.", "Half of the heat is carried by phonons below 61 cm⁻¹, and nine tenths below 195, in a spectrum that reaches 3559 and whose widest gap runs from 1647 to 3437. Half is carried by free paths of over 5.9 nm, in modes that hold 1.4% of the heat capacity. Half is carried by phonons that are faster than 2.5 km/s, and half by those that live longer than 2.2 ps. These medians follow whichever modes still carry the heat, so more scattering can raise them.", "By frequency, in steps of 25 cm⁻¹ from zero, the shares of the heat are 11, 16, 31, 9, 8, 3, 4, 8, 2 and 3%, with 5% above 250. By branch, counted from the lowest at each wavevector, the first 6 carry 23, 23, 12, 2, 2 and 1%, and the other 78 together 36%.", "These are the 8 modes with the largest shares of the heat on this mesh of 150 wavevectors, each with its number of equivalent wavevectors, its frequency, speed and lifetime, and their joint share: branch 2 at q = (1/5, 0, 0), ×4, 26 cm⁻¹, 2.6 km/s, 14 ps, 6.1%; branch 1 at q = (1/5, 0, 0), ×4, 24 cm⁻¹, 2.7 km/s, 12 ps, 5.9%; branch 3 at q = (1/5, 0, 0), ×4, 56 cm⁻¹, 4.8 km/s, 3.6 ps, 5.4%; branch 2 at q = (1/5, 0, 1/3), ×8, 50 cm⁻¹, 3.1 km/s, 3.7 ps, 3.8%; branch 1 at q = (1/5, 0, 1/3), ×8, 32 cm⁻¹, 2.5 km/s, 5.3 ps, 3.6%; branch 2 at q = (1/5, 1/5, 0), ×4, 52 cm⁻¹, 3.5 km/s, 4.9 ps, 3.2%; branch 1 at q = (1/5, 1/5, 0), ×4, 37 cm⁻¹, 2.6 km/s, 8.4 ps, 3.0%; branch 1 at q = (0, 0, 1/3), ×2, 22 cm⁻¹, 2.5 km/s, 16 ps, 2.7%. The modes nearest Γ also stand for the longer waves that the mesh misses, so their shares, and those of the lowest frequencies, depend on the mesh. The four-phonon rates are sampled at random, so the lifetime and share of a mode that is scattered mostly that way can be far off.", "It would be 44% higher without four-phonon scattering, the same with one isotope of each element, and the same by relaxation times, which treat every collision as resisting the flow. Tunnelling between modes gives 37% of it, or 0.64 W/(m K), which is left out of the shares of the heat above. Our own correction for the longest sound waves, which phono3py's mesh samples poorly, gives 11% of the conductivity. In grains of 100 nm, whose walls scatter every phonon, it is 1.58 W/(m K), or 92% as much. That includes 0.64 W/(m K) of tunnelling, which was calculated again with the walls' scattering added to the modes' widths. Of the heat in those grains, tunnelling aside, half is carried below 70 cm⁻¹ and nine tenths below 204, and the lowest three branches carry 54%. With tunnelling, the conductivity within such a grain is 1.53 W/(m K) along a, 1.53 along b and 1.68 along c. Tunnelling isn't calculated again for the mean values without four-phonon scattering and with one isotope of each element, but is held at 0.64 W/(m K).", "By the fitted force constants, the lowest optical mode at Γ is 74 cm⁻¹, moving the atoms mostly perpendicular to c, with 41% of its kinetic energy on Cl and 40% on O (32% on O2); and the lowest mode of the waves that double the cell, at the zone-boundary point q = (0, 0, 1), is 52 cm⁻¹, moving the atoms mostly perpendicular to c, with 48% of its kinetic energy on O (47% on O2), 27% on Ca and 23% on S. A mode can be low because its atoms are heavy, so these shares needn't show which atom is held most loosely.", "At 300 K its phonons are strongly damped. Heat then also shifts their frequencies, which is left out, and can change the value by a third or more. The widths and the four-phonon share may be too high, and the conductivity too low, since the crystal has stiff bonds, with phonons up to 3559 cm⁻¹, and where such bonds swing, as in a molecular ion, this method can overstate four-phonon scattering. Hydrogen's zero-point motion is large, and its effect on the force constants is left out. In our test, r²SCAN gave LiH 1.5 times its measured conductivity, and NaH 3 times a pressed pellet's.", "A separate calculation of its harmonic spectrum, by frozen waves, found no imaginary mode at its own wavevectors."]}, "run_times": {"this_property": ["Drawing of randomly displaced supercells: 3 s on 4 vCPUs (Intel Xeon).", "r²SCAN single point, 52 runs: from 5 s (84 atoms, 4 k-points) to 24 s (140 atoms, 9 k-points) on 16 vCPUs (AMD EPYC), summing to 9.5 min.", "r²SCAN single point, 2 runs (84 atoms, 2 k-points): 16 s each on 4 vCPUs (AMD EPYC).", "r²SCAN DFPT permittivity and Born charges with their ground state (28 atoms, 32 k-points, further k-points of its own for the field's response): 15 s on 16 vCPUs (AMD EPYC).", "phono3py and FourPhonon, phonon Boltzmann transport with three-phonon scattering and randomly sampled four-phonon processes, after a fit of force constants to given forces (28 atoms, 150 three-phonon q-points): 3.8 min on 16 vCPUs (Intel Xeon).", "Together these used 3.6 vCPU-hours."]}}